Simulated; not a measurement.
{"formula": "ZnSiN2", "space_group": "Pna2_1", "property": "relaxed structure and ground state", "method": {"name": "PBE", "program": "dft", "in_general": "The crystal is relaxed with density functional theory in a plane-wave PAW code, using PBE, a GGA functional, with spin. DFT starts from a learned potential's guess (PET-MAD or PET-OMat) where that lies near the starting structure, and from the starting structure too where the guess goes far. A few collinear magnetic orders are tried wherever a moment survives, and the relaxation keeps the starting symmetry unless such an order lowers it. All this is at 0 K, for perfectly ordered crystals, without zero-point energy, spin–orbit coupling, a Hubbard U or long-range dispersion forces."}, "values": {"volume_Å3_per_atom": 10.55, "density_g_per_cm3": 4.78, "formation_energy_eV_per_atom": -0.755, "band_gap_eV": 3.21, "least_direct_gap_eV": 3.47, "magnetic_order": "none"}, "structure": {"cell": {"a": 5.282, "b": 6.305, "c": 5.069}, "sites": [["Zn", "4a", 0.0842, 0.1246, 0], ["Si", "4a", 0.0724, 0.6251, 0.0005], ["N", "4a", 0.0553, 0.5987, 0.3461], ["N", "4a", 0.1081, 0.152, 0.4052]], "relaxed_in": "PBE", "starting_structure": "a calculated one from the Materials Project", "before_relaxation": {"space_group": "Pna2_1", "cell": {"a": 5.239, "b": 6.252, "c": 5.025}, "sites": [["Zn", "4a", 0.0835, 0.1244, 0], ["Si", "4a", 0.0727, 0.6251, 0.0006], ["N", "4a", 0.0557, 0.5985, 0.3462], ["N", "4a", 0.108, 0.1522, 0.4054]]}}, "notes_on_the_results": {"notes": ["Relaxed ZnSiN₂: space group Pna2_1, 16 atoms in the primitive cell, 10.55 Å³ per atom, 4.78 g/cm³", "Neighbours: Zn has 4 N (1 at 2.05, 1 at 2.06 and 2 at 2.07 Å) [ZnN₄ tetrahedron, angles 105 to 117°]. Si has 4 N (1 at 1.75, 2 at 1.76 and 1 at 1.77 Å) [SiN₄ tetrahedron]. N1 has 2 Si at 1.75 and 1.76 Å (123° apart) and 2 Zn at 2.05 and 2.06 Å. N2 has 2 Si at 1.76 and 1.77 Å (121° apart) and 2 Zn at 2.07 Å. The shortest Zn–Si distance is 3.02 Å, Si–Si 3.07 Å and Zn–Zn 3.08 Å.", "Formation energy: −0.755 eV per atom, from hcp Zn (space group P6_3/mmc), Si (space group Fd-3m) and N₂ molecules.", "Magnetism: no moments survive from a start with parallel spins.", "Band gap (PBE): 3.21 eV, indirect, from the zone-boundary point k = (0, 0.5, 0.5) to Γ. The least direct gap is 3.47 eV, at Γ. Here k is in the reciprocal axes of the conventional cell."]}, "run_times": {"this_calculation": ["PBE single point, 2 runs (16 atoms): 11 s (72 k-points, spin-polarised) and 15 s (240 k-points) on 4 vCPUs.", "PBE relaxation (16 atoms, 72 k-points, 5 steps): 10 s on 4 vCPUs (AMD EPYC).", "PBE single point with band energies, 2 runs (16 atoms, 72 k-points): 10 s (bands at 15 k-points) and 20 s (bands at 93 k-points) on 4 vCPUs (AMD EPYC).", "Together these used 4.4 vCPU-minutes."]}}